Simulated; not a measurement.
{"formula": "PtGeO4", "space_group": "C2/m", "property": "Seebeck coefficient against doping and temperature", "of": {"carriers": "holes"}, "method": {"name": "Boltzmann equation at a constant relaxation time, on r²SCAN's bands with spin–orbit coupling and without rVV10", "program": "The DFT code and BoltzTraP2 26.3.1", "known_error": "In our only tests with gaps over 1 eV in r²SCAN, on three oxides and TiCoSb, whose gaps reach 2.2 eV, it fell short of all 14 measured coefficients, typically by a third."}, "notes": ["BoltzTraP2 interpolated the bands from 486 k-points that symmetry leaves distinct, and misses further points near the edges by about 1 meV.", "Each mass is that of one parabolic band with as many holes and the same conductivity or Seebeck coefficient.", "The values without an axis are for grains of all orientations side by side. In so low a symmetry the axes are the conductivity's principal ones, which are found anew at each doping and temperature.", "While one sign of carrier conducts, the coefficient depends on how the relaxation time changes with energy, and not on its length. The second set of values has scattering in proportion to the density of states, which in doped crystals missed measurements by more, nearly always falling short, and sometimes had the wrong sign.", "Doping only moves the Fermi level in the static crystal's bands, which is crude at 10²¹ per cm³. Phonon drag and polarons are left out, and whether the crystal can be so doped or so heated isn't calculated.", "The remaining notes are on the crystal's structure and ground state.", "In our tests on compounds of Rh, Ir, Pd, Pt or Au with oxygen or a halogen, the gap in r²SCAN+rVV10 was typically 30 to 50% narrower than HSE06's, which may itself be too wide."], "caution": "Some of these results are doubtful; see the notes after them.", "values": {"net_doping_per_cm3": [1e+18, 1e+19, 1e+20, 1e+21], "seebeck_coefficient_microvolt_per_K": {"300 K": [721, 523, 326, 148], "600 K": [809, 610, 413, 220], "900 K": [847, 649, 451, 254]}, "seebeck_coefficient_with_scattering_by_density_of_states_microvolt_per_K": {"300 K": [659, 461, 266, 95], "600 K": [753, 554, 357, 170], "900 K": [807, 609, 411, 218]}, "seebeck_coefficient_by_axis_microvolt_per_K": {"best conducting": {"300 K": [725, 527, 331, 154], "600 K": [813, 614, 417, 223], "900 K": [847, 649, 451, 253]}, "second": {"300 K": [705, 507, 310, 123], "600 K": [768, 570, 371, 174], "900 K": [801, 602, 404, 205]}, "third": {"300 K": [715, 517, 321, 148], "600 K": [839, 641, 444, 258], "900 K": [898, 700, 502, 308]}}, "conductivity_over_relaxation_time_1e18_per_ohm_m_s": {"300 K": [0.011, 0.11, 1.1, 11], "600 K": [0.0094, 0.094, 0.94, 9.0], "900 K": [0.0079, 0.079, 0.79, 7.6]}, "conductivity_over_relaxation_time_by_axis_1e18_per_ohm_m_s": {"best conducting": {"300 K": [0.025, 0.25, 2.5, 24], "600 K": [0.022, 0.22, 2.2, 21], "900 K": [0.019, 0.19, 1.9, 18]}, "second": {"300 K": [0.0059, 0.059, 0.59, 5.1], "600 K": [0.004, 0.04, 0.39, 3.5], "900 K": [0.0027, 0.027, 0.27, 2.4]}, "third": {"300 K": [0.0026, 0.026, 0.25, 2.3], "600 K": [0.0023, 0.023, 0.23, 2.3], "900 K": [0.0024, 0.024, 0.24, 2.4]}}, "fermi_level_below_the_valence_band_top_eV": {"300 K": [-0.15, -0.09, -0.03, 0.05], "600 K": [-0.36, -0.24, -0.12, 0.01], "900 K": [-0.6, -0.42, -0.24, -0.05]}, "conductivity_mass_in_electron_masses": {"300 K": [2.5, 2.5, 2.5, 2.7], "600 K": [3.0, 3.0, 3.0, 3.1], "900 K": [3.6, 3.6, 3.6, 3.7]}, "seebeck_mass_in_electron_masses": {"300 K": [5.8, 5.8, 5.8, 6.0], "600 K": [5.7, 5.7, 5.7, 5.7], "900 K": [5.2, 5.2, 5.1, 5.0]}, "highest_power_factor_over_relaxation_time_1e10_W_per_m_K2_s": {"300 K": 23, "600 K": 43, "900 K": 49}, "doping_at_that_power_factor_per_cm3": {"300 K": 1e+21, "600 K": 1e+21, "900 K": 1e+21}, "seebeck_coefficient_at_that_power_factor_microvolt_per_K": {"300 K": 148, "600 K": 220, "900 K": 254}, "gap_of_these_bands_eV": 2.27}, "structure": {"cell": {"a": 10.161, "b": 2.978, "c": 5.186, "beta": 121.25}, "sites": [["Pt", "2a", 0, 0, 0], ["Ge", "2d", 0, 0.5, 0.5], ["O", "4i", 0.1098, 0, 0.4546], ["O", "4i", 0.3899, 0, 0.0705]], "relaxed_in": "r²SCAN+rVV10", "starting_structure": "a calculated one from the Alexandria database"}, "ground_state": {"method": "r²SCAN+rVV10", "program": "dft", "energy_above_hull_meV_per_atom": 119, "magnetic_order": "none"}, "notes_on_the_results": {"notes": ["The bands have a gap of 2.27 eV, against a gap of 2.23 eV without spin–orbit coupling.", "Within 0.3 eV of their top, the valence bands have maxima at a point near k = (0, 0.27, 0.5) (2 valleys). Here k is in the reciprocal axes of the conventional cell. Valleys with a barrier of under 15 meV between them count as one.", "The highest power factor is sought among the dopings of 10¹⁷ to 10²¹ per cm³ that give the coefficient the carriers' own sign, and leave the Fermi level within 0.5 eV of the gap. At 300, 600 and 900 K it is still rising at one of those limits."]}, "run_times": {"this_property": ["r²SCAN single point, 2 runs (6 atoms): 5 s (135 k-points) and 8 s (560 k-points) on 4 vCPUs (AMD EPYC).", "r²SCAN single point with band energies, 2 runs (6 atoms, 135 k-points): 6 s (bands at 15 k-points) and 10 s (bands at 216 k-points) on 4 vCPUs (AMD EPYC).", "r²SCAN+SOC single point with band energies, 3 runs (6 atoms, 135 k-points): from 5 s (bands at 62 k-points) to 7 s (bands at 311 k-points) on 16 vCPUs (AMD EPYC), summing to 18 s.", "BoltzTraP2, band interpolation and Boltzmann transport (6 atoms, 5 bands, 486 irreducible k-points): 12 s on 4 vCPUs (AMD EPYC).", "BoltzTraP2, band interpolation and search for valleys (6 atoms, 5 bands, 486 irreducible k-points): 8 s on 4 vCPUs (AMD EPYC).", "Together these used 8.1 vCPU-minutes."]}}